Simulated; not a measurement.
{"formula": "K3CuNi2F9", "space_group": "C2/m", "property": "relaxed structure and formation energy", "method": {"name": "r²SCAN+U (U = 2.4 eV on Ni)", "program": "dft", "known_error": "On oxides and halides with a U in our tests, it missed measured formation enthalpies by 0.03 eV per atom and volumes by 1% on average. Its competing phases and elements may have used any of our builds. Put on one zero, their energies agreed within 0.13 meV per atom in nine of ten, but about one magnetic run in fifty ended in another state."}, "notes": ["A learned potential took the relaxation's first steps, and DFT finished it. No distortion of lower symmetry was looked for, except any that an order of spins or orbitals brings, so the crystal may be unstable against one.", "The hull is built from a list of measured and predicted phases of these elements, in the same method. Most of those were relaxed by a learned potential and then loosely by DFT, which in a few left the potential's cell as it was.", "The energies of the metals with a U, and of O₂, F₂ and Cl₂, each have a shift that is fitted to measured formation enthalpies.", "In our tests on fluorides of Cr and Co, the method favoured the metal's higher valence by about 0.2 eV per metal atom, which bears on the energy above the hull.", "A label such as K1 counts that element's sites, in the structure's order.", "The formation energy is relative to bcc K, fcc Cu, Ni's fitted energy and F₂'s fitted energy.", "Our list of phases has no other structure of this formula, so none was compared.", "Its gap is called direct or indirect in the zone of the magnetic cell, which is twice as large as the crystal's primitive cell and folds its bands.", "r²SCAN+U can choose the wrong magnetic order, or give one to a crystal that really has none."], "caution": "Some of these results are doubtful; see the notes after them.", "values": {"formation_energy_eV_per_atom": -2.573, "energy_above_hull_meV_per_atom": 11, "band_gap_eV": 1.19, "gap_is_direct": false, "least_direct_gap_eV": 1.21, "density_g_per_cm3": 4.0, "volume_Å3_per_atom": 12.99, "magnetic_order": "antiferromagnetic", "kind_of_order_is_decided_in_this_method": true, "net_moment_μB_per_formula_unit": 0.0, "dimensions_of_bonding": 3, "is_polar": false, "nearest_neighbours_Å": {"Cu–F": 1.93, "Ni–F": 1.96, "K–F": 2.72}, "neighbours": {"K1 and K2": "12 F at 2.72 to 2.93 Å [KF₁₂ cuboctahedron]", "Cu": "6 F (4 at 1.93 and 2 at 2.22 Å) [CuF₆ octahedron, uneven bonds]", "Ni": "6 F at 1.96 to 2.03 Å [NiF₆ octahedron]", "F1 and F2": "2 Ni at 1.99 to 2.03 Å (180° apart) and 4 K at 2.80 to 2.86 Å", "F3": "1 Ni at 1.96 Å, 1 Cu at 2.22 Å (Ni–F–Cu 176°) and 4 K (1 at 2.72, 2 at 2.80 and 1 at 2.88 Å)", "F4": "1 Cu at 1.93 Å, 1 Ni at 2.02 Å (Cu–F–Ni 177°) and 4 K at 2.82 to 2.93 Å"}, "shortest_distances_of_other_pairs_Å": {"K–Cu": 3.45, "K–Ni": 3.46, "K–K": 3.94, "Cu–Ni": 3.95, "Ni–Ni": 3.99}, "lowest_mixture_of_other_formulas": [{"formula": "KNiF3", "space_group": "Pm-3m", "share_of_atoms": 0.667, "formation_energy_eV_per_atom": -2.675, "structure_is_from": "the Materials Project"}, {"formula": "KCuF3", "space_group": "I4/mcm", "share_of_atoms": 0.333, "formation_energy_eV_per_atom": -2.403, "structure_is_from": "the Materials Project"}], "energy_above_that_mixture_meV_per_atom": 11}, "structure": {"cell": {"a": 9.994, "b": 5.598, "c": 6.969, "beta": 92.36}, "sites": [["K", "2a", 0, 0, 0], ["K", "4i", 0.3298, 0, 0.6675], ["Cu", "2c", 0, 0, 0.5], ["Ni", "4i", 0.3374, 0, 0.1657], ["F", "2b", 0, 0.5, 0], ["F", "4e", 0.25, 0.25, 0], ["F", "4i", 0.1829, 0, 0.3306], ["F", "8j", 0.0748, 0.2446, 0.6677]], "relaxed_in": "r²SCAN+U (U = 2.4 eV on Ni)", "before_relaxation": {"source": "a calculated one from the Alexandria database", "space_group": "P-3m1", "cell": {"a": 5.765, "c": 7.061}, "sites": [["K", "1a", 0, 0, 0], ["K", "2d", "1/3", "2/3", 0.3347], ["Cu", "1b", 0, 0, 0.5], ["Ni", "2d", "1/3", "2/3", 0.8348], ["F", "3e", 0.5, 0, 0], ["F", "6i", 0.1673, 0.8327, 0.6672]]}}, "notes_on_the_results": {"notes": ["The crystal's relaxation began in space group P-3m1 with 15 atoms in the primitive cell, and didn't keep that symmetry.", "Through its 6 F, Cu shares corners with 6 Ni. Through its 6 F, Ni shares corners with 3 Cu and 3 Ni (Ni–F–Ni 180°). That count leaves out K.", "Occupations of the d shells' natural orbitals, out of 1 for each spin, with U = 2.4 eV on Ni: Ni, majority 1.00 × 3, 0.99 × 2 and minority 1.00 × 3, 0.11, 0.10.", "The crystal has moments on Cu, which has no U, and in our tests on such compounds the gap in r²SCAN+U was typically a third of HSE06's."]}, "run_times": {"relaxation_and_ground_state": ["The learned potential PET-OMat, first guess at the structure, which DFT may not use (15 atoms): 10 s on 4 vCPUs (AMD EPYC).", "r²SCAN+U single point (15 atoms, 4×4×4 k-mesh, spin-polarised): 45 s on 4 vCPUs (Intel Xeon).", "r²SCAN+U single point (30 atoms, 75 k-points, spin-polarised, light settings): 12 s on 16 vCPUs (Intel Xeon).", "r²SCAN+U search for the lowest filling of the orbitals (15 atoms, 18 k-points, spin-polarised, light settings): 25 s on 4 vCPUs (Intel Xeon).", "r²SCAN+U single point, 7 runs (15 atoms): from 15 s (5×5×5 k-mesh, light settings) to 40 s (5×5×5 k-mesh, spin-polarised, light settings) on 4 vCPUs (Intel Xeon), summing to 2.8 min.", "r²SCAN+U single point, 14 runs (spin-polarised): from 6 s (30 atoms, 75 k-points, light settings) to 81 s (30 atoms, 96 k-points) on 16 vCPUs, summing to 7.3 min.", "r²SCAN+U relaxation, 4 runs (spin-polarised): from 17 s (30 atoms, 48 k-points, 8 steps) to 65 s (30 atoms, 48 k-points, 6 steps) on 16 vCPUs, summing to 2.7 min.", "r²SCAN+U single point with band energies, 2 runs (30 atoms, 144 k-points, spin-polarised): 27 s (bands at 68 k-points) and 75 s (bands at 20 k-points) on 16 vCPUs.", "Together these used 3.4 vCPU-hours."]}}